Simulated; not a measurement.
{"formula": "La2Ni3In5", "space_group": "Cmc2_1", "property": "orbital make-up of the electronic states", "method": {"name": "r²SCAN, with Löwdin's projections of the states", "program": "our DFT code", "known_error": "In our tests on 61 crystals, our DFT code and VASP agreed within 0.05 eV on a centre and 1 point on a share nine times in ten, but another choice of orbitals often changes a share by 10 to 60% of itself, and typically moves a centre by 0.1 eV, or by 0.3 for an early metal's d and 0.7 for a metal's p."}, "notes": ["Our DFT code projects the states on free atoms' orbitals, made orthogonal by Löwdin's method, and our own script averages over energy, so counts and shares are approximate.", "A shell's centre is the mean energy of the middle 80% of its filled states, over all its element's atoms, and its marks are the means around their 10% and 90% points. Its count includes its share of the bonds, so a formally empty shell has one too.", "Energies are from the Fermi level, and states are counted down to −12 eV, or −17 for La 5d, In 5s and In 5p. A shell may have gaps between its marks, so its centre is a mean and needn't be a level. Weight in a distant band can pull a mark far out, and the centre too.", "Densities of states are of both spins, and are converged to about 5%, except beside narrow peaks and in dips. Those at the Fermi level are averaged over about 0.1 eV, so beside a steep edge they take in its tail.", "The rest of the states lies in shells that aren't named, such as most elements' outer s, or in no orbital, as between the atoms. Most metals' empty p shells aren't projected on, so their neighbours' counts and shares take in part of that weight.", "The d shell of La is wide enough to take in part of the neighbours' states, so its weight in the filled states and at the Fermi level can be too high.", "The f shell of La is empty in the free atom, so its count is mixed in from other states, and its weight in the filled states and at the Fermi level depends much on the projection.", "These states are calculated without spin–orbit coupling, which would split In 5p."], "structure": {"cell": {"a": 4.477, "b": 25.999, "c": 7.316}, "sites": [["La", "4a", 0, 0.0317, 0], ["La", "4a", 0, 0.3267, 0.1045], ["Ni", "4a", 0, 0.1094, 0.7681], ["Ni", "4a", 0, 0.2689, 0.6132], ["Ni", "4a", 0, 0.452, 0.7929], ["In", "4a", 0, 0.0941, 0.4009], ["In", "4a", 0, 0.2055, 0.9121], ["In", "4a", 0, 0.2108, 0.3089], ["In", "4a", 0, 0.3704, 0.5688], ["In", "4a", 0, 0.4507, 0.1655]], "relaxed_in": "r²SCAN", "starting_structure": "a calculated one from the Alexandria database"}, "values": {"filled_shells": {"La 5d": {"electrons_per_atom": 2.3, "centre_eV": -2.33, "lower_mark_eV": -5.9, "upper_mark_eV": -0.3}, "La 4f": {"electrons_per_atom": 0.2, "centre_eV": -1.37, "lower_mark_eV": -3.3, "upper_mark_eV": -0.2}, "Ni 3d": {"electrons_per_atom": 8.9, "centre_eV": -1.56, "lower_mark_eV": -2.3, "upper_mark_eV": -0.8}, "In 5s": {"electrons_per_atom": 1.1, "centre_eV": -5.56, "lower_mark_eV": -8.0, "upper_mark_eV": -2.1}, "In 5p": {"electrons_per_atom": 2.1, "centre_eV": -2.67, "lower_mark_eV": -6.6, "upper_mark_eV": -0.5}}, "states_at_the_fermi_level_per_eV_per_atom": 0.62, "mean_states_per_eV_per_atom_in_ranges_from_the_fermi_level": {"−1.5 to 0 eV": 1.26, "−0.3 to 0 eV": 0.7, "0 to 0.3 eV": 0.46, "0 to 1.5 eV": 0.4}, "shares_at_the_fermi_level_percent": {"In 5p": 37, "Ni 3d": 26, "La 5d": 23, "In 5s": 4, "La 4f": 3, "the rest": 6}, "states_at_the_fermi_level_per_eV_per_atom_of_its_element": {"La 5d": 0.73, "La 4f": 0.098, "Ni 3d": 0.53, "In 5s": 0.055, "In 5p": 0.46}}, "ground_state": {"method": "r²SCAN", "program": "our DFT code", "energy_above_hull_meV_per_atom": 43, "magnetic_order": "none"}, "notes_on_the_results": {"notes": ["Within 1.5 eV of the Fermi level the density of states, per eV and atom and averaged over about 0.1 eV, is highest (3.60) at −1.45 eV. It stays above half of that from −1.93 to −1.23 eV, which reaches beyond those 1.5 eV. Within 1.5 eV of the Fermi level it is lowest (0.29) at +0.50 eV."]}, "run_times": {"this_property": ["Our DFT code, r²SCAN single point with density of states (20 atoms, 320 k-points, 2,025-point k-mesh for the density of states): 12 min on 16 vCPUs (Intel Xeon)."]}}